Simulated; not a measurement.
{"formula": "LaSnSbO6", "space_group": "P312", "property": "Seebeck coefficient against doping and temperature", "of": {"carriers": "holes"}, "method": {"name": "Boltzmann equation at a constant relaxation time, on r²SCAN's bands with spin–orbit coupling", "program": "The DFT code and BoltzTraP2 26.3.1", "known_error": "In our only tests with gaps over 1 eV in r²SCAN, on three oxides and TiCoSb, whose gaps reach 2.2 eV, it fell short of all 14 measured coefficients, typically by a third."}, "notes": ["BoltzTraP2 interpolated the bands from 124 k-points that symmetry leaves distinct, and misses further points near the edges by about 1 meV.", "Each mass is that of one parabolic band with as many holes and the same conductivity or Seebeck coefficient.", "The values without an axis are for grains of all orientations side by side.", "While one sign of carrier conducts, the coefficient depends on how the relaxation time changes with energy, and not on its length. The second set of values has scattering in proportion to the density of states, which in doped crystals missed measurements by more, nearly always falling short, and sometimes had the wrong sign.", "Doping only moves the Fermi level in the static crystal's bands, which is crude at 10²¹ per cm³. Phonon drag and polarons are left out, and whether the crystal can be so doped or so heated isn't calculated.", "The remaining notes are on the crystal's structure and ground state.", "The gap in r²SCAN is typically 20 to 30% too narrow, by our tests."], "caution": "Some of these results are doubtful; see the notes after them.", "values": {"net_doping_per_cm3": [1e+18, 1e+19, 1e+20, 1e+21], "seebeck_coefficient_microvolt_per_K": {"300 K": [794, 595, 397, 198], "600 K": [838, 640, 442, 242], "900 K": [867, 669, 471, 272]}, "seebeck_coefficient_with_scattering_by_density_of_states_microvolt_per_K": {"300 K": [771, 573, 375, 184], "600 K": [823, 625, 426, 227], "900 K": [853, 655, 456, 257]}, "seebeck_coefficient_by_axis_microvolt_per_K": {"a": {"300 K": [781, 583, 384, 186], "600 K": [826, 628, 429, 229], "900 K": [860, 662, 463, 265]}, "c": {"300 K": [811, 612, 414, 215], "600 K": [852, 654, 455, 255], "900 K": [875, 676, 478, 278]}}, "conductivity_over_relaxation_time_1e18_per_ohm_m_s": {"300 K": [0.0067, 0.067, 0.67, 6.4], "600 K": [0.0049, 0.049, 0.49, 4.7], "900 K": [0.0037, 0.037, 0.37, 3.5]}, "conductivity_over_relaxation_time_by_axis_1e18_per_ohm_m_s": {"a": {"300 K": [0.0058, 0.058, 0.58, 5.4], "600 K": [0.0038, 0.038, 0.38, 3.6], "900 K": [0.0027, 0.027, 0.27, 2.6]}, "c": {"300 K": [0.0085, 0.085, 0.85, 8.5], "600 K": [0.0071, 0.071, 0.71, 6.9], "900 K": [0.0056, 0.056, 0.56, 5.4]}}, "fermi_level_below_the_valence_band_top_eV": {"300 K": [-0.18, -0.12, -0.06, 0.0], "600 K": [-0.41, -0.3, -0.18, -0.05], "900 K": [-0.66, -0.48, -0.31, -0.12]}, "conductivity_mass_in_electron_masses": {"300 K": [4.2, 4.2, 4.2, 4.4], "600 K": [5.7, 5.7, 5.7, 6.0], "900 K": [7.6, 7.6, 7.6, 8.0]}, "seebeck_mass_in_electron_masses": {"300 K": [10, 10, 10, 9.5], "600 K": [7.2, 7.2, 7.2, 6.8], "900 K": [6.0, 6.0, 6.0, 5.8]}, "highest_power_factor_over_relaxation_time_1e10_W_per_m_K2_s": {"300 K": 25, "600 K": 28, "900 K": 26}, "doping_at_that_power_factor_per_cm3": {"300 K": 1e+21, "600 K": 1e+21, "900 K": 1e+21}, "seebeck_coefficient_at_that_power_factor_microvolt_per_K": {"300 K": 198, "600 K": 242, "900 K": 272}, "gap_of_these_bands_eV": 4.0}, "structure": {"cell": {"a": 5.343, "c": 5.206}, "sites": [["La", "1a", 0, 0, 0], ["Sn", "1d", "1/3", "2/3", 0.5], ["Sb", "1f", "2/3", "1/3", 0.5], ["O", "6l", 0.3731, 0.0105, 0.2858]], "relaxed_in": "r²SCAN", "starting_structure": "a calculated one, made by putting other elements into a structure from the Materials Project or the Crystallography Open Database and relaxing it with the learned potential PET-OMat"}, "ground_state": {"method": "r²SCAN", "program": "dft", "energy_above_hull_meV_per_atom": 0, "magnetic_order": "none"}, "notes_on_the_results": {"notes": ["The bands have a gap of 4.00 eV, against a gap of 4.00 eV without spin–orbit coupling. r²SCAN puts empty f bands too low and filled ones too high, so these results would be unreliable if the narrow f bands of La lay near a band edge, which this calculation doesn't tell.", "Within 0.3 eV of their top, the valence bands have maxima at a point near k = (0.24, 0, 0) (one valley, in one spin–orbit branch), at a point near k = (0.33, 0.33, 0.22) (2 valleys, in one spin–orbit branch, 0.01 eV lower), at a point near k = (0.1, 0.1, 0.04) (6 valleys, in one spin–orbit branch, 0.11 eV lower), at a point near k = (0.29, −0.14, 0.01) (6 valleys, in one spin–orbit branch, 0.14 eV lower) and further off at other points. Here k is in the reciprocal axes of the conventional cell. Valleys with a barrier of under 15 meV between them count as one. Where the coupling parts the spins, a valley that is named for a point may lie beside it.", "The highest power factor is sought among the dopings of 10¹⁷ to 10²¹ per cm³ that give the coefficient the carriers' own sign, and leave the Fermi level within 0.5 eV of the gap. At 300, 600 and 900 K it is still rising at one of those limits."]}, "run_times": {"this_property": ["r²SCAN+SOC single point with band energies, 2 runs (9 atoms, 81 k-points): 14 s (bands at 44 k-points) and 19 s (bands at 114 k-points) on 16 vCPUs (Intel Xeon).", "r²SCAN+SOC single point with band energies (9 atoms, 81 k-points, bands at 6 k-points): 22 s on 4 vCPUs (Intel Xeon).", "BoltzTraP2, band interpolation and Boltzmann transport (9 atoms, 20 bands, 124 irreducible k-points): 11 s on 4 vCPUs (AMD EPYC).", "BoltzTraP2, band interpolation and search for valleys (9 atoms, 20 bands, 124 irreducible k-points): 5 s on 4 vCPUs (AMD EPYC).", "Together these used 11 vCPU-minutes."]}}